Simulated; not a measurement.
{"formula": "NbFe2", "space_group": "P6_3/mmc", "property": "surface energy and work function", "of": {"face": "(1 0 -1 1)", "terminations": ["Nb, with Fe at 0.08 Å beneath it as cut", "Nb, with 2 Fe at 0.53 Å beneath it as cut"]}, "method": {"name": "r²SCAN on a slab", "program": "dft", "known_error": "In our r²SCAN tests on four faces of Fe and Ni, work functions were 0.25 to 1.0 eV too low, and Fe's mean surface energy matched measurement; other magnets' are untested."}, "notes": ["The slab was started in the crystal's magnetic order, and no other was tried at the face.", "The surface stress is rough: in our test on one face of a metal, it went from 0.8 to 1.9 N/m with the mesh and the thickness.", "The moments are sizes, for each element's outermost atoms, however deep those lie. Each is within a sphere whose radius is about 0.4 of its atom's shortest bond, so a change in that bond at the face changes the value by that alone.", "The slab's two sides differ, so its energy and stress are their means, and any pair of numbers is in the order of the terminations.", "The slab is bare and stoichiometric. A learned potential (PET-OMat) chose its cut and starting positions, from which r²SCAN relaxed it, with its middle held. A reconstruction may have been missed, and no other thickness was tried.", "The remaining notes are on the crystal's structure and ground state.", "r²SCAN puts the magnetic metals Cr, Fe and Co too low in energy beside many of their compounds, so one that has been made can seem unstable, most of all where that element is among its competing phases.", "r²SCAN can give a metal moments that are too large, or that the real one lacks, and can choose the wrong order."], "values": {"mean_surface_energy_J_per_m2": 2.74, "work_function_eV": [4.06, 4.04], "mean_tensile_surface_stress_averaged_over_directions_N_per_m": 1.6, "outer_atoms_move_out_from_slab_middle_A": [{"Nb": -0.26}, {"Nb": -0.34}], "moment_within_spheres_of_topmost_atoms_μB": [{"Fe": 2.96}, {"Fe": 2.83}], "their_moment_within_spheres_in_the_crystal_μB": [{"Fe": 2.54}, {"Fe": 2.54}]}, "structure": {"cell": {"a": 4.889, "c": 7.955}, "sites": [["Nb", "4f", "1/3", "2/3", 0.0569], ["Fe", "2a", 0, 0, 0], ["Fe", "6h", 0.8311, 0.6622, 0.25]], "relaxed_in": "r²SCAN", "starting_structure": "a calculated one from the Materials Project", "slab": {"atoms": 36, "thickness_A": 11.2, "surface_cell": {"a": 4.89, "b": 9.34, "gamma": 74.8}}}, "ground_state": {"method": "r²SCAN", "program": "dft", "energy_above_hull_meV_per_atom": 3, "magnetic_order": "ferromagnetic"}, "notes_on_the_results": {"notes": ["The cut breaks 43.1 Nb–Fe (2.81 to 2.89 Å), 15.9 Fe–Fe (2.41 to 2.48 Å) and 6.8 Nb–Nb (2.96 to 3.07 Å) bonds per nm², for the two new faces together.", "Another cut of this face gives 2.75 J/m², as the mean of its two sides."]}, "run_times": {"this_property": ["The learned potential PET-OMat, first guess at the structure, which DFT may not use (12 atoms): 7 s on 4 vCPUs (AMD EPYC).", "The learned potential PET-OMat, screening and relaxations of candidate slabs, 3 runs (at most 96 atoms): from 44 s (1 face) to 2.2 min (12 faces) on 16 vCPUs, summing to 4.1 min.", "r²SCAN relaxation in a fixed cell, 4 runs (spin-polarised, cell with vacuum): from 37 s (24 atoms, 64 k-points, 6 steps) to 12 min (72 atoms, 16 k-points, 6 steps) on 16 vCPUs, summing to 19 min.", "r²SCAN single point, 8 runs (spin-polarised): from 19 s (12 atoms, 1,296 k-points) to 10 min (72 atoms, 36 k-points, cell with vacuum) on 16 vCPUs (Intel Xeon), summing to 26 min.", "Together these used 13 vCPU-hours.", "These runs were for 4 cuts of its faces together."]}}